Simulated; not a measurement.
{"formula": "Eu2Sn2O7", "space_group": "Fd-3m", "property": "infrared spectrum", "method": {"name": "r²SCAN, from the harmonic vibrations at Γ and the Born charges, with those charges from Berry phases, and with the electronic permittivity in HSE06", "program": "dft", "known_error": "In our tests of r²SCAN on 200 measured infrared and Raman lines of 41 crystals, half of the frequencies were within 1.6% and nine in ten within 7%, soft ones worst, but no intensity was compared with a measurement; none of those tests was on a magnet."}, "notes": ["In our tests HSE06's electronic permittivity was 5% below the measured one in MnO, but 20 and 51% above it in two compounds of Eu.", "By symmetry, the optical modes are A1g + Eg + 4T2g, seen in Raman spectra alone; 7T1u, seen in infrared spectra alone; and 3A2u + 3Eu + 2T1g + 4T2u, seen in neither.", "Only a few kinds of bond are examined in naming a mode's motion, so it may also stretch others.", "The lines are at their harmonic, transverse frequencies. Stability away from Γ wasn't calculated. Intensities are areas, averaged over directions and for a mole of the formula as it's written. A relative one has the largest as 100, and is null where symmetry forbids the line. Only the main shares of the kinetic energy are given.", "The values leave out spin–orbit coupling.", "The remaining notes are on the crystal's structure and ground state.", "r²SCAN puts Eu's filled 4f levels too high, which narrows the gap of a compound of divalent Eu or closes it, and its volume can be 5% too small. It also binds trivalent Eu too weakly, by about 0.6 eV for each Eu atom beyond its usual error, in our test against measurement.", "Beside the open 4f shell of trivalent Ce, Eu or Yb, the gap in r²SCAN usually opens at the 4f levels, and was 4 to 8 times too narrow in our tests on five oxides.", "r²SCAN can choose the wrong magnetic order, or give one to a crystal that really has none."], "caution": "The crystal's structure or ground state is in some doubt; see the notes after the results.", "structure": {"origin_choice": 2, "cell": {"a": 10.507}, "sites": [["Eu", "16c", 0, 0, 0], ["Sn", "16d", 0.5, 0.5, 0.5], ["O", "8a", 0.125, 0.125, 0.125], ["O", "48f", 0.4153, 0.125, 0.125]], "relaxed_in": "r²SCAN", "starting_structure": "a calculated one from the Materials Project"}, "values": {"infrared_active_lines": 7, "strongest_line_cm-1": 354, "its_intensity_km_per_mol": 4251, "total_intensity_km_per_mol": 7834, "highest_polar_longitudinal_frequency_cm-1": 676, "lines": [{"frequency_cm-1": 82, "symmetry": "T2u", "relative_intensity": null, "raman_active": false, "kinetic_energy": "Eu 98%"}, {"frequency_cm-1": 104, "symmetry": "Eu", "relative_intensity": null, "raman_active": false, "kinetic_energy": "Eu 72%, Sn 22%"}, {"frequency_cm-1": 112, "symmetry": "T1u", "relative_intensity": 3, "raman_active": false, "kinetic_energy": "Sn 50%, Eu 42%"}, {"frequency_cm-1": 141, "symmetry": "T1u", "relative_intensity": 3, "raman_active": false, "kinetic_energy": "Eu 92%"}, {"frequency_cm-1": 161, "symmetry": "T2u", "relative_intensity": null, "raman_active": false, "kinetic_energy": "Sn 88%"}, {"frequency_cm-1": 182, "symmetry": "Eu", "relative_intensity": null, "raman_active": false, "kinetic_energy": "O 37%, Sn 37%, Eu 26%"}, {"frequency_cm-1": 211, "symmetry": "T1u", "relative_intensity": 27, "raman_active": false, "kinetic_energy": "Sn 62%, O 30%"}, {"frequency_cm-1": 238, "symmetry": "A2u", "relative_intensity": null, "raman_active": false, "kinetic_energy": "Eu 90%"}, {"frequency_cm-1": 241, "symmetry": "T1g", "relative_intensity": null, "raman_active": false, "kinetic_energy": "O 100%"}, {"frequency_cm-1": 267, "symmetry": "A2u", "relative_intensity": null, "raman_active": false, "kinetic_energy": "Sn 91%"}, {"frequency_cm-1": 296, "symmetry": "T2u", "relative_intensity": null, "raman_active": false, "kinetic_energy": "O 95%"}, {"frequency_cm-1": 297, "symmetry": "T2g", "relative_intensity": null, "raman_active": true, "kinetic_energy": "O 100%"}, {"frequency_cm-1": 309, "symmetry": "T1u", "relative_intensity": 7, "raman_active": false, "kinetic_energy": "O 85%"}, {"frequency_cm-1": 327, "symmetry": "Eg", "relative_intensity": null, "raman_active": true, "kinetic_energy": "O 100%"}, {"frequency_cm-1": 354, "symmetry": "T1u", "relative_intensity": 100, "raman_active": false, "kinetic_energy": "O 77%, Sn 16%"}, {"frequency_cm-1": 376, "symmetry": "T2g", "relative_intensity": null, "raman_active": true, "kinetic_energy": "O 100%"}, {"frequency_cm-1": 391, "symmetry": "Eu", "relative_intensity": null, "raman_active": false, "kinetic_energy": "O 57%, Sn 41%", "motion": "stretches Sn–O"}, {"frequency_cm-1": 407, "symmetry": "T1u", "relative_intensity": 11, "raman_active": false, "kinetic_energy": "O 83%, Sn 16%"}, {"frequency_cm-1": 451, "symmetry": "A2u", "relative_intensity": null, "raman_active": false, "kinetic_energy": "O 99%"}, {"frequency_cm-1": 480, "symmetry": "A1g", "relative_intensity": null, "raman_active": true, "kinetic_energy": "O 100%"}, {"frequency_cm-1": 491, "symmetry": "T2g", "relative_intensity": null, "raman_active": true, "kinetic_energy": "O 100%"}, {"frequency_cm-1": 539, "symmetry": "T1g", "relative_intensity": null, "raman_active": false, "kinetic_energy": "O 100%", "motion": "stretches Sn–O"}, {"frequency_cm-1": 606, "symmetry": "T1u", "relative_intensity": 34, "raman_active": false, "kinetic_energy": "O 95%", "motion": "stretches Sn–O"}, {"frequency_cm-1": 686, "symmetry": "T2u", "relative_intensity": null, "raman_active": false, "kinetic_energy": "O 95%", "motion": "stretches Sn–O"}, {"frequency_cm-1": 723, "symmetry": "T2g", "relative_intensity": null, "raman_active": true, "kinetic_energy": "O 100%", "motion": "stretches Sn–O"}]}, "ground_state": {"method": "r²SCAN", "program": "dft", "energy_above_hull_meV_per_atom": 0, "magnetic_order": "ferromagnetic"}, "notes_on_the_results": {"notes": ["The Born charges, as means over directions and each element's atoms, are 3.61 for Eu, 4.21 for Sn and −2.24 for O. A flat surface's strongest phonon polariton, at which the permittivity is −1, lies at 656 cm⁻¹, and most of its motion is that of lines of higher frequency than the one at 354 cm⁻¹.", "The remaining notes are on the crystal's structure and ground state.", "Its Eu has a moment of about 6 μB, which marks it as trivalent, or nearly so. The real trivalent ion has no moment in its ground state, since its orbital moment, which is left out here, cancels its spin. r²SCAN also puts its one empty majority-spin 4f level at or just above the Fermi level, which closes any real gap or makes it far too narrow."]}, "run_times": {"this_property": ["r²SCAN finite-difference Γ-point phonons with their ground state (22 atoms, 5×5×5 k-mesh, spin-polarised): 5.7 min on 16 vCPUs (Intel Xeon).", "r²SCAN single point with Berry-phase polarisation (22 atoms, 5×5×5 k-mesh, spin-polarised): 19 s on 4 vCPUs (AMD EPYC).", "r²SCAN single point with Berry-phase polarisation, 6 runs (22 atoms, 5×5×5 k-mesh, spin-polarised): 24 to 46 s each on 16 vCPUs, summing to 3.0 min.", "HSE06 single point (22 atoms, 3×3×3 k-mesh, spin-polarised): 29 s on 16 vCPUs (AMD EPYC).", "HSE06 DFPT permittivity and Born charges with their ground state (22 atoms, 3×3×3 k-mesh, further k-points of its own for the field's response, spin-polarised): 2.9 min on 32 vCPUs (AMD EPYC).", "Together these used 4.0 vCPU-hours."]}}